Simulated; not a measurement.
{"formula": "NaCaBiBr6", "space_group": "P-31c", "property": "Bader charges", "method": {"name": "r²SCAN+rVV10, with Bader's analysis of the density", "program": "our DFT code", "known_error": "In our tests on over 100 crystals, our DFT code's and VASP's mean charges of an element differed by 0.01 e in the median, and by about 0.3 e at most, in perchlorates, where our DFT code's match a calculation with all the electrons."}, "notes": ["A Bader charge is not an oxidation state: in a salt it's usually smaller, and in an alloy it also counts how the atoms share the space.", "Our own script averages the atoms' charges, and gives any maximum of the density on a bond between two like atoms of a non-metal or metalloid to those atoms.", "The values leave out spin–orbit coupling.", "The remaining notes are on the crystal's structure and ground state.", "Without spin–orbit coupling, the gap in r²SCAN+rVV10 of a compound of Pb, Bi or Po can be far wider than the real one, as it is in PbTe and Bi₂Te₃.", "With spin–orbit coupling a gap in r²SCAN+rVV10 is usually too narrow, so it needn't be nearer the real one than the gap without."], "structure": {"cell": {"a": 7.246, "c": 12.865}, "sites": [["Na", "2b", 0, 0, 0], ["Ca", "2c", "1/3", "2/3", 0.25], ["Bi", "2d", "2/3", "1/3", 0.25], ["Br", "12i", 0.0012, 0.3466, 0.6238]], "relaxed_in": "r²SCAN+rVV10", "starting_structure": "a calculated one from the Alexandria database"}, "values": {"mean_charges_e": {"Na": 0.88, "Ca": 1.56, "Bi": 1.54, "Br": -0.66}, "mean_basin_volumes_Å3": {"Na": 10.0, "Ca": 13.6, "Bi": 21.8, "Br": 40.8}}, "ground_state": {"method": "r²SCAN+rVV10", "program": "our DFT code", "energy_above_hull_meV_per_atom": 7, "magnetic_order": "none"}, "run_times": {"this_property": ["Our DFT code, r²SCAN+rVV10 single point with Bader charges (18 atoms, 75 k-points): 11 s on 16 vCPUs (Intel Xeon)."]}}